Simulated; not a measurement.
{"step": "SiClOCH(CH3)2* → CH3CH(CH3)O* + SiCl*", "face": "Ti₅Si₃(0001)", "about": "Part of a network of reactions for the thermal atomic layer deposition of Ti5Si3 on itself. The slab was cut from the crystal at rev-vdW-DF2's lattice (a = 7.444, c = 5.105 Å), and is 7.7 Å thick, with its lowest 53% of atoms held and Si and Ti outermost. In rev-vdW-DF2 it had the lowest surface energy of 13 endings of 3 low-index faces that aren't polar, each in its smallest cell, at chemical potentials midway between those of the film's equilibria with its two neighbouring solids. It's a magnet in rev-vdW-DF2, with up to 0.3 μB on an atom, and the learned potentials that proposed its structures take no spin. In rev-vdW-DF2's tests of this slab with Cl, CO and an adatom, a finer k-mesh than the energies' moved an energy of adsorption by up to 0.005 eV (0.2%), and more held layers by 0.08 eV (3.8%), where the percentages are of those energies' mean size. The moments lie in the slab's held underside, and the calculated crystal has none. They vary by a few μB a cell with the method and the k-mesh, at little cost in energy. r²SCAN+rVV10 would make the clean slab a stronger magnet, and 10 meV an atom lower than without spin, but that state isn't used.", "method": "Plane-wave PAW DFT in our DFT code. rev-vdW-DF2 made the structures and vibrations, from starts that learned potentials proposed, and r²SCAN+rVV10, optB88-vdW and RPBE are single points on those structures. optB88-vdW is close kin to rev-vdW-DF2, so their agreement shows little, and RPBE has no dispersion, so it binds large fragments too weakly. A star marks what is adsorbed. Each fragment is alone in its cell on a clean face, where a film that grows is crowded and rough. Energies are electronic, with no zero-point energy unless they say so. The slab is Ti54Si36, with its lowest 48 atoms held, in a cell of 1.44 nm² by 25 Å, with a dipole correction. Its k-mesh is 2×2 shifted for structures and 3×3 shifted for energies, which are extrapolated from a Gaussian smearing of 0.2 eV. Each energy had a search for lower electronic states. rev-vdW-DF2's also tested for a magnet, and the other methods have spin only where it found one. Wavenumbers are with the slab held still, so by the reduced mass the stretch of a bond to one of its atoms is too low, by up to about half where that atom is much the lighter. Reactants and products are each at their lowest found, and apart, from runs that aren't among those timed here. Atoms count as bonded within 1.22 times the sum of their covalent radii plus 0.1 Å, and hollows of different stacking aren't told apart.", "search": "The learned potential PET-MAD began 18 scans and 40 guesses with the bonds half made, and refined the lowest, which it also tried at 24 other places. Another learned potential climbed from 32 copies of the lowest tops. DFT tried 2 of the lowest paths, and a lower one may exist. Moves between sites and conformers are taken to be faster than the step. One calculator jumped between all these structures, which is the likely cause of any warning on its trajectory's energy.", "known_errors": ["Against 15 barriers of small molecules on Ru, Rh, Ir and NiAl, derived from measurements (three are those of functionals that match molecular beams, one of them RPBE), the mean absolute error was 0.41 eV (46% of the mean size) in rev-vdW-DF2, 0.50 (55%) in r²SCAN+rVV10, 0.35 (39%) in optB88-vdW and 0.16 (18%) in RPBE. On average rev-vdW-DF2 put the 7 from the gas 0.56 eV (77%) too low, the 5 splittings on the surface 0.29 eV (31%) too low and the 3 recombinations 0.28 eV (22%) too high. In rev-vdW-DF2, 29 differences between them of over 0.2 eV (0.87 on average) were 58% off, and 86% had the right sign. So rev-vdW-DF2 missed our pass mark (0.2 eV and 25%, with differences under 50% off and 85% right in sign). RPBE met it. Trends between faces are barely tested. No measured case had a halogen, a precursor or a large ligand, or was on Mo or a silicide.", "A random 162 steps were searched again on PET-MAD alone, about three times as hard and from another seed. In rev-vdW-DF2 its top was over 0.1 eV lower (about 14% of a typical barrier) in 24, and that much higher in 11. Only 10 of the lower ones were converged saddles that lead to the products, and those were at most 0.5 eV lower.", "As a test of the program alone, VASP made r²SCAN+rVV10 single points on the same structures for 1099 steps of smaller fragments without spin. Its barriers differed from our DFT code's by a mean 0.004 eV (0.6% of their mean size), and by at most 0.03."], "outcome": "The top is a saddle that was converged on DFT's forces, with a negative curvature along its mode. DFT relaxations from its two sides gave the structures before and after it. Those could stop at 0.05 eV/Å, so either may be a shelf and no true minimum.", "top_above_the_reactants_eV": {"rev-vdW-DF2": 0.58, "r²SCAN+rVV10": 0.71, "optB88-vdW": 0.59, "RPBE": 0.49, "range": "0.22 eV, 37% of their mean size (0.13 eV without RPBE)"}, "reaction_energy_eV": {"rev-vdW-DF2": -0.65, "r²SCAN+rVV10": -0.65, "optB88-vdW": -0.59, "RPBE": -0.32, "range": "0.33 eV, 60% of their mean size (0.06 eV without RPBE)", "signs": "agree"}, "rates": {"about": "By transition-state theory, at kT/h over the highest in free energy of the top and the two sides, with no tunnelling, diffusion or count of equivalent paths. Where two fragments meet, a constant is per site, and is to be multiplied by both coverages. The adsorbate's atoms vibrate harmonically on a rigid slab, with imaginary modes and those under 50 cm⁻¹ raised to that, which understates the entropy of what is loosely bound.", "°C": [200, 300, 400], "forward": {"rev-vdW-DF2_zero_point_change_to_the_top_eV": -0.03, "rev-vdW-DF2_prefactor_over_the_top_at_300_°C_per_s": "1.3e+13", "log10_rate_constant_per_s": {"rev-vdW-DF2": [7.2, 8.3, 9.0], "r²SCAN+rVV10": [5.9, 7.2, 8.1], "optB88-vdW": [7.1, 8.2, 9.0], "RPBE": [8.2, 9.1, 9.7], "range": [2.3, 1.9, 1.6], "range_without_RPBE": [1.3, 1.1, 0.9]}}, "backward": {"rev-vdW-DF2_zero_point_change_to_the_top_eV": 0.01, "rev-vdW-DF2_prefactor_over_the_top_at_300_°C_per_s": "4.9e+12", "log10_rate_constant_per_s": {"rev-vdW-DF2": [-0.5, 1.8, 3.4], "r²SCAN+rVV10": [-1.9, 0.7, 2.5], "optB88-vdW": [0.1, 2.3, 3.9], "RPBE": [4.0, 5.5, 6.6], "range": [5.9, 4.8, 4.1], "range_without_RPBE": [2.0, 1.6, 1.4]}}}, "in_rev-vdW-DF2": {"apart": {"SiClOCH(CH3)2*": "O to 1 Ti; Si to 3 Ti; Cl to 1 Ti", "CH3CH(CH3)O*": "O to 3 Ti", "SiCl*": "Si to 1 Si and 3 Ti; Cl to 1 Ti"}, "along_the_path": {"before": {"eV_against_the_top_on_the_structures_mesh": -0.59, "parting_O11–Si12_Å": 1.75, "bonded": "O to 1 Ti; Si to 3 Ti; Cl to 1 Ti"}, "top": {"eV_against_the_top_on_the_structures_mesh": 0.0, "parting_O11–Si12_Å": 2.68, "bonded": "O to 1 Ti; Si to 1 Si and 3 Ti; Cl to 1 Ti"}, "after": {"eV_against_the_top_on_the_structures_mesh": 0.0, "parting_O11–Si12_Å": 2.89, "bonded": "O to 1 Ti; Si to 1 Si and 3 Ti; Cl to 1 Ti"}}, "at_the_top": {"bonds_to_the_slab_Å": {"O11–Ti(s)": [1.8], "Si12–Ti(s)": [2.38, 2.67, 2.89], "Si12–Si(s)": [2.85], "Cl13–Ti(s)": [2.58]}, "own_bonds_Å": {"C1–C5": 1.52, "C5–C7": 1.52, "C5–O11": 1.43, "Si12–Cl13": 2.16}, "bader_charge_e": -1.1, "bader_charges_e": {"C1": 0.03, "C5": 0.51, "C7": 0.03, "O11": -1.1, "Si12": 0.14, "Cl13": -0.72}, "work_function_eV": {"clean": 4.54, "with_it": 4.26}, "d_band_centre_of_the_bonded_atoms_when_clean_eV": 0.95, "moment_of_the_cell_μB": {"clean": 2.07, "with_it": 0.58}, "largest_move_of_a_slab_atom_Å": 0.41, "wavenumbers_cm-1": "46i 34 59 68 96 115 137 142 179 220 227 250 278 406 434 453 518 839 902 915 976 1101 1117 1148 1304 1316 1344 1360 1422 1426 1434 1448 2883 2940 2943 3008 3013 3018 3022", "structure_Å": "C1 0.00 0.00 3.64; H2 -0.90 0.60 3.46; H3 -0.04 -0.89 2.99; H4 0.00 -0.33 4.69; C5 1.25 0.81 3.34; H6 1.27 1.71 3.98; C7 2.55 0.04 3.53; H8 3.41 0.67 3.27; H9 2.56 -0.85 2.88; H10 2.65 -0.29 4.58; O11 1.18 1.27 1.99; Si12 0.86 3.92 1.71; Cl13 2.86 4.19 2.46; Ti(s) 1.13 1.46 0.20; Ti(s) -0.49 4.18 -0.24; Ti(s) 2.78 4.20 -0.11; Si(s) 1.10 6.17 -0.03"}}, "doubts": ["Some of these results are doubtful; see the notes after them."], "notes_on_the_results": {"doubts": ["SiClOCH(CH3)2* has no spin in r²SCAN+rVV10, which would make the slab a stronger magnet. Its energy includes rev-vdW-DF2's change with spin less the clean slab's, of -0.01 eV.", "SiClOCH(CH3)2* had the program's warning on its electronic state: unconfirmed state.", "CH3CH(CH3)O* has no spin in r²SCAN+rVV10, which would make the slab a stronger magnet. Its energy includes rev-vdW-DF2's change with spin less the clean slab's, of -0.03 eV.", "CH3CH(CH3)O* had the program's warning on its electronic state: unconfirmed state.", "SiCl* has no spin in r²SCAN+rVV10, which would make the slab a stronger magnet. Its energy includes rev-vdW-DF2's change with spin less the clean slab's, of -0.01 eV.", "SiCl* had the program's warning on its electronic state: unconfirmed state.", "The top has no spin in r²SCAN+rVV10, which would make the slab a stronger magnet. Its energy includes rev-vdW-DF2's change with spin less the clean slab's, of -0.01 eV.", "The top had the program's warning on its electronic state: unconfirmed state."]}, "run_times": ["a search for a fragment's poses with the learned potential PET-MAD (103 atoms): 1,012 s on 16 vCPUs (Intel Xeon).", "a search for a step's saddles with the learned potential PET-MAD (103 atoms): 846 s on 16 vCPUs (AMD EPYC).", "rev-vdW-DF2 search for a saddle and its ends in our DFT code, with the learned potential PET-MAD choosing the steps, 2 runs (103 atoms): 3,723 to 5,175 s each on 16 vCPUs (Intel Xeon).", "rev-vdW-DF2 relaxation of a slab in our DFT code (90 atoms): 360 s on 16 vCPUs (AMD EPYC).", "rev-vdW-DF2 single point on a slab in our DFT code, with a search for lower electronic states, 4 runs (90 to 103 atoms): 38 to 9,352 s each on 16 vCPUs (AMD EPYC, Intel Xeon).", "r²SCAN+rVV10 single point on a slab in our DFT code, with a search for lower electronic states, 2 runs (90 to 103 atoms): 152 to 334 s each on 16 vCPUs (AMD EPYC, Intel Xeon).", "optB88-vdW single point on a slab in our DFT code, with a search for lower electronic states (90 atoms): 889 s on 16 vCPUs (AMD EPYC).", "RPBE single point on a slab in our DFT code, with a search for lower electronic states (90 atoms): 1,175 s on 16 vCPUs (AMD EPYC).", "searches for saddles and their ends with a learned potential, and not DFT (103 atoms): 30 s on one shared H100.", "rev-vdW-DF2 single point on a slab in our DFT code, with a search for lower electronic states (103 atoms): 887 s on 32 vCPUs (AMD EPYC).", "optB88-vdW single point on a slab in our DFT code, with a search for lower electronic states (103 atoms): 1,096 s on 32 vCPUs (AMD EPYC).", "RPBE single point on a slab in our DFT code, with a search for lower electronic states (103 atoms): 584 s on 32 vCPUs (AMD EPYC).", "rev-vdW-DF2 force constants of an adsorbate by finite differences in our DFT code, 3 runs (103 atoms): 1,630 to 2,989 s each on 16 vCPUs (Intel Xeon)."]}